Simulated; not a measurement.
{"formula": "Ba2S3", "space_group": "I4_1md", "property": "relaxed structure and formation energy", "method": {"name": "r²SCAN+rVV10", "program": "dft", "known_error": "On compounds with a large volume per atom in our tests, it missed measured formation enthalpies by 0.06 eV per atom and volumes by 1.7% on average. Its competing phases and elements may have used any of our builds. Put on one zero, their energies agreed within 0.13 meV per atom in nine of ten, but about one magnetic run in fifty ended in another state."}, "notes": ["A learned potential took the relaxation's first steps, and DFT finished it. No distortion of lower symmetry was looked for, except any that an order of spins or orbitals brings, so the crystal may be unstable against one.", "The hull is built from a list of measured and predicted phases of these elements, in the same method. Most of those were relaxed by a learned potential and then loosely by DFT, which in a few left the potential's cell as it was.", "A label such as Ba1 counts that element's sites, in the structure's order.", "The formation energy is relative to bcc Ba and orthorhombic S₈.", "Our list of phases has no other structure of this formula, so none was compared.", "The gap in r²SCAN+rVV10 is typically 20 to 30% too narrow, by our tests."], "values": {"formation_energy_eV_per_atom": -1.958, "energy_above_hull_meV_per_atom": 39, "cohesive_energy_eV_per_atom": 4.69, "band_gap_eV": 1.8, "gap_is_direct": true, "least_direct_gap_eV": 1.8, "density_g_per_cm3": 4.33, "volume_Å3_per_atom": 28.47, "magnetic_order": "none", "dimensions_of_bonding": 3, "is_polar": true, "nearest_neighbours_Å": {"S–S": 2.11, "Ba–S": 3.07}, "neighbours": {"Ba1": "9 S (5 at 3.09 to 3.24 and 4 at 3.81 Å)", "Ba2": "9 S at 3.07 to 3.31 Å", "S1": "6 Ba at 3.07 to 3.26 Å", "S2": "1 S at 2.11 Å and 6 Ba (4 at 3.19 to 3.31 and 2 at 3.81 Å)"}, "shortest_distances_of_other_pairs_Å": {"Ba–Ba": 3.83}, "lowest_mixture_of_other_formulas": [{"formula": "BaS", "space_group": "Fm-3m", "share_of_atoms": 0.6, "formation_energy_eV_per_atom": -2.448, "structure_is_from": "the Materials Project"}, {"formula": "BaS3", "space_group": "P-42_1m", "share_of_atoms": 0.4, "formation_energy_eV_per_atom": -1.321, "structure_is_from": "the Materials Project"}], "energy_above_that_mixture_meV_per_atom": 39}, "measured": ["Measured: density 4.13 g/cm³ (single crystal, X-ray density, X-ray diffraction)."], "structure": {"cell": {"a": 5.949, "c": 16.089}, "sites": [["Ba", "4a", 0, 0, 0], ["Ba", "4a", 0, 0, 0.4003], ["S", "4a", 0, 0, 0.1978], ["S", "8b", 0, 0.3227, 0.8376]], "relaxed_in": "r²SCAN+rVV10", "before_relaxation": {"source": "a calculated one from the Materials Project", "space_group": "I4_1md", "cell": {"a": 6.095, "c": 16.151}, "sites": [["Ba", "4a", 0, 0, 0], ["Ba", "4a", 0, 0, 0.4049], ["S", "4a", 0, 0, 0.1996], ["S", "8b", 0, 0.327, 0.8425]]}}, "notes_on_the_results": {"notes": ["Through its 9 S, each Ba shares faces with 10 Ba, edges with 2 Ba, and corners with 9 Ba.", "The relaxed crystal is itself among the listed phases, one from the Materials Project, and the Materials Project or the COD lists a sample in its space group.", "No moments survive from a start with parallel spins.", "The band gap is direct, at a point near k = (0.5, 0, 0). Here k is in the reciprocal axes of the conventional cell."]}, "run_times": {"relaxation_and_ground_state": ["r²SCAN+rVV10 single point, 2 runs (10 atoms): 10 s (147 k-points) and 12 s (32 k-points, spin-polarised) on 4 vCPUs (Intel Xeon).", "r²SCAN+rVV10 relaxation (10 atoms, 32 k-points, 5 steps): 9 s on 4 vCPUs (Intel Xeon).", "r²SCAN+rVV10 single point with band energies, 3 runs (10 atoms, 32 k-points): from 12 s (bands at 10 k-points) to 40 s (bands at 46 k-points) on 4 vCPUs (Intel Xeon), summing to 68 s.", "Together these used 6.6 vCPU-minutes."]}}